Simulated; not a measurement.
{"formula": "RbSiH", "space_group": "P2_1/m", "property": "spin–orbit splittings at the band edges", "method": {"name": "r²SCAN with spin–orbit coupling", "program": "dft", "known_error": "In our tests on 11 semiconductors with no atom heavier than tellurium, r²SCAN's split-off energies were typically 5% under the measured ones (in Carrier and Wei, arXiv:cond-mat/0403409), while its gaps are usually too narrow, and its spin splittings have had only one test against measurement (Sakano et al., arXiv:1205.3005)."}, "notes": ["The bands, and so the gap, were made self-consistent with spin–orbit coupling, with no atom moved.", "The crystal has an inversion, which with time reversal keeps every level twofold, so no band's spins are split.", "Coordinates of k are in the reciprocal axes of the conventional cell."], "caution": "The crystal's structure or ground state is in some doubt; see the notes after the results.", "structure": {"cell": {"a": 5.298, "b": 3.993, "c": 7.13, "beta": 110.05}, "sites": [["Rb", "2e", 0.1689, 0.25, 0.3066], ["Si", "2e", 0.422, 0.25, 0.8922], ["H", "2e", 0.1409, 0.25, 0.9112]], "relaxed_in": "r²SCAN+rVV10", "starting_structure": "a calculated one from the Alexandria database"}, "values": {"r²SCAN_gap_without_the_coupling_eV": 1.04, "r²SCAN_gap_with_the_coupling_eV": 1.04, "valence_top_at": "near k = (0.42, 0, 0.2)", "conduction_bottom_at": "near k = (0.21, 0, 0.29)", "valence_spin_splitting_meV": 0, "valence_spin_splitting_coefficient_α_eV_Å": 0, "conduction_spin_splitting_meV": 0, "conduction_spin_splitting_coefficient_α_eV_Å": 0}, "ground_state": {"method": "r²SCAN+rVV10", "program": "dft", "energy_above_hull_meV_per_atom": 41, "magnetic_order": "none"}, "notes_on_the_results": {"notes": ["Without the coupling, neither edge is a threefold level that lies clear of the other bands, so no split-off energy is given.", "The remaining notes are on the crystal's structure and ground state.", "At its size, the gap in r²SCAN+rVV10 is typically 20 to 40% too narrow, by our tests, and can be under half the real one."]}, "run_times": {"this_property": ["r²SCAN single point, 2 runs (6 atoms): 4 s (72 k-points) and 13 s (270 k-points) on 4 vCPUs (Intel Xeon).", "r²SCAN single point with band energies, 3 runs (6 atoms, 72 k-points): from 10 s (bands at 47 k-points) to 15 s (bands at 147 k-points) on 4 vCPUs (Intel Xeon), summing to 38 s.", "r²SCAN+SOC single point with band energies (6 atoms, 72 k-points, with a search for the band edges over many further k-points): 9 s on 16 vCPUs (Intel Xeon).", "Together these used 6.1 vCPU-minutes."]}}